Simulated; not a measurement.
{"series": "an adatom's exchange into the top layer, as the strain changes (dopant: Sn; crystal: Si; face: (001)-2×1; cover: none)", "what_changes": "the strain", "about": "These values are gathered from the members' own records, and the series may have further members that aren't given here. A pair of members is compared in the methods that have both. The methods disagree on it if two put it in opposite orders, each by more than any stated margin, and it's otherwise too close to tell if one is within that margin. Signs are counted likewise. A percentage is null where the mean size is within the margin. Agreement between methods doesn't show that they're right.", "quantities": [{"quantity": "the barrier from the lowest earlier minimum on the surface to the saddle, in eV", "methods_and_checks": ["Plane-wave PAW DFT on slabs in the DFT code, with no zero-point terms. A learned potential proposed the structures, r²SCAN+rVV10 converged them, and any other method is a single point on those. This sort of step hasn't been checked against measurements. Where 17 of our saddles' energies from the gas were set against experiments, mostly for small molecules on silicon and metals, r²SCAN+rVV10 was off by 0.38 eV on average (70% of their mean size), and too low in 16. On the same structures the error was 0.30 eV (55%) in rev-vdW-DF2, 0.28 eV (51%) in RPBE. RPBE has no dispersion term, so can put a state that dispersion binds, as it does a large adsorbed molecule, far too high. The methods' agreement is therefore also counted without it."], "members": [{"member": "strained by −3.0% in its plane", "note": "Its own record lists a doubt. ", "r²SCAN+rVV10": 1.57, "HSE06-D3(BJ)": 1.65, "rev-vdW-DF2": 1.41, "RPBE": 1.51}, {"member": "strained by −1.5% in its plane", "note": "Its own record lists a doubt. In one of its states a bare dimer is flat, and the methods disagree on what that costs. ", "r²SCAN+rVV10": 1.31, "HSE06-D3(BJ)": 1.42, "rev-vdW-DF2": 1.23, "RPBE": 1.23}, {"member": "none", "note": "Its own record lists a doubt. In one of its states a bare dimer is flat, and the methods disagree on what that costs. ", "r²SCAN+rVV10": 1.2, "HSE06-D3(BJ)": 1.36, "rev-vdW-DF2": 1.21, "RPBE": 1.21}, {"member": "strained by +1.5% in its plane", "note": "Its own record lists a doubt. The program warned of one of its states in HSE06-D3(BJ).", "r²SCAN+rVV10": 1.13, "HSE06-D3(BJ)": 1.29, "rev-vdW-DF2": 1.12, "RPBE": 1.14}, {"member": "strained by +3.0% in its plane", "note": "No path was found."}], "agreement": {"margin": 0.03, "all methods but RPBE": {"on_each_member's_sign": {"agree": 4, "disagree": 0}, "on_each_pair's_order": {"agree": 5, "disagree": 0, "too_close_to_tell": 1}}, "all methods": {"on_each_member's_sign": {"agree": 4, "disagree": 0}, "on_each_pair's_order": {"agree": 5, "disagree": 0, "too_close_to_tell": 1}}, "HSE06-D3(BJ) against r²SCAN+rVV10": {"on_each_member's_sign": {"agree": 4, "disagree": 0}, "on_each_pair's_order": {"agree": 6, "disagree": 0}, "mean_difference": 0.128, "mean_absolute_difference_as_percent_of_the_mean_size": 9.8, "mean_absolute_difference_in_changes_between_members_as_percent_of_their_mean_size": 20.3}, "rev-vdW-DF2 against r²SCAN+rVV10": {"on_each_member's_sign": {"agree": 4, "disagree": 0}, "on_each_pair's_order": {"agree": 5, "disagree": 0, "too_close_to_tell": 1}, "mean_difference": -0.06, "mean_absolute_difference_as_percent_of_the_mean_size": 5.0, "mean_absolute_difference_in_changes_between_members_as_percent_of_their_mean_size": 40.6}, "RPBE against r²SCAN+rVV10": {"on_each_member's_sign": {"agree": 4, "disagree": 0}, "on_each_pair's_order": {"agree": 5, "disagree": 0, "too_close_to_tell": 1}, "mean_difference": -0.03, "mean_absolute_difference_as_percent_of_the_mean_size": 3.1, "mean_absolute_difference_in_changes_between_members_as_percent_of_their_mean_size": 23.8}}}, {"quantity": "the largest rise on the whole way from the reactants to the products, any desorption included, in eV", "methods_and_checks": ["Plane-wave PAW DFT on slabs in the DFT code, with no zero-point terms. A learned potential proposed the structures, r²SCAN+rVV10 converged them, and any other method is a single point on those. This sort of step hasn't been checked against measurements. Where 17 of our saddles' energies from the gas were set against experiments, mostly for small molecules on silicon and metals, r²SCAN+rVV10 was off by 0.38 eV on average (70% of their mean size), and too low in 16. On the same structures the error was 0.30 eV (55%) in rev-vdW-DF2, 0.28 eV (51%) in RPBE. RPBE has no dispersion term, so can put a state that dispersion binds, as it does a large adsorbed molecule, far too high. The methods' agreement is therefore also counted without it."], "members": [{"member": "strained by −3.0% in its plane", "note": "Its own record lists a doubt. ", "r²SCAN+rVV10": 1.57, "HSE06-D3(BJ)": 1.65, "rev-vdW-DF2": 1.41, "RPBE": 1.51}, {"member": "strained by −1.5% in its plane", "note": "Its own record lists a doubt. In one of its states a bare dimer is flat, and the methods disagree on what that costs. ", "r²SCAN+rVV10": 1.31, "HSE06-D3(BJ)": 1.42, "rev-vdW-DF2": 1.23, "RPBE": 1.23}, {"member": "none", "note": "Its own record lists a doubt. In one of its states a bare dimer is flat, and the methods disagree on what that costs. ", "r²SCAN+rVV10": 1.24, "HSE06-D3(BJ)": 1.37, "rev-vdW-DF2": 1.21, "RPBE": 1.21}, {"member": "strained by +1.5% in its plane", "note": "Its own record lists a doubt. The program warned of one of its states in HSE06-D3(BJ).", "r²SCAN+rVV10": 1.13, "HSE06-D3(BJ)": 1.29, "rev-vdW-DF2": 1.12, "RPBE": 1.14}, {"member": "strained by +3.0% in its plane", "note": "No path was found."}], "agreement": {"margin": 0.03, "all methods but RPBE": {"on_each_member's_sign": {"agree": 4, "disagree": 0}, "on_each_pair's_order": {"agree": 5, "disagree": 0, "too_close_to_tell": 1}}, "all methods": {"on_each_member's_sign": {"agree": 4, "disagree": 0}, "on_each_pair's_order": {"agree": 5, "disagree": 0, "too_close_to_tell": 1}}, "HSE06-D3(BJ) against r²SCAN+rVV10": {"on_each_member's_sign": {"agree": 4, "disagree": 0}, "on_each_pair's_order": {"agree": 6, "disagree": 0}, "mean_difference": 0.12, "mean_absolute_difference_as_percent_of_the_mean_size": 9.1, "mean_absolute_difference_in_changes_between_members_as_percent_of_their_mean_size": 18.7}, "rev-vdW-DF2 against r²SCAN+rVV10": {"on_each_member's_sign": {"agree": 4, "disagree": 0}, "on_each_pair's_order": {"agree": 5, "disagree": 0, "too_close_to_tell": 1}, "mean_difference": -0.07, "mean_absolute_difference_as_percent_of_the_mean_size": 5.3, "mean_absolute_difference_in_changes_between_members_as_percent_of_their_mean_size": 36.0}, "RPBE against r²SCAN+rVV10": {"on_each_member's_sign": {"agree": 4, "disagree": 0}, "on_each_pair's_order": {"agree": 5, "disagree": 0, "too_close_to_tell": 1}, "mean_difference": -0.04, "mean_absolute_difference_as_percent_of_the_mean_size": 3.4, "mean_absolute_difference_in_changes_between_members_as_percent_of_their_mean_size": 21.6}}}, {"quantity": "the reaction energy, in eV"}]}